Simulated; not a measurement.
{"formula": "YBi3Mo2O12", "space_group": "C2/c", "property": "electric field gradients and quadrupole couplings", "method": {"name": "r²SCAN", "program": "dft", "known_error": "In our tests on 74 crystals, 83 quadrupole couplings of various elements lay typically 10% from the measured ones, and within 25% four times in five, though small ones can be far off."}, "notes": ["The gradients are for atoms at rest. Vzz is the tensor's principal value of largest size. A coupling is the size of eQVzz/h, for the isotope's tabulated quadrupole moment Q (Stone, IAEA, INDC(NDS)-0833, 2021, and for Bi arXiv:2503.19488). A site's number counts its element's sites in the structure's order. The gradients are calculated with harder PAW data than usual, which can change the gradients at elements other than Bi by about a tenth.", "Spin–orbit coupling is left out, which can move the gradients at and beside Bi. In our tests it moved some heavy elements' by next to nothing, and Bi's in Bi₂Se₃ by over half.", "The remaining notes are on the crystal's structure and ground state.", "With spin–orbit coupling a gap in r²SCAN is usually too narrow, so it needn't be nearer the real one than the gap without."], "caution": "Some of these results are doubtful; see the notes after them.", "values": {"sites": {"Y": {"Vzz_1e21_V_per_m2": -11.1, "asymmetry": 0.01}, "Bi1": {"Vzz_1e21_V_per_m2": 55.1, "asymmetry": 0.99, "isotope": "209Bi", "quadrupole_coupling_size_MHz": 562, "highest_NQR_line_MHz": 85.7}, "Bi2": {"Vzz_1e21_V_per_m2": 31.6, "asymmetry": 0.88, "Vzz_axis": "at 76° to its shortest bond (to O)", "isotope": "209Bi", "quadrupole_coupling_size_MHz": 323, "highest_NQR_line_MHz": 50.3}, "Mo": {"Vzz_1e21_V_per_m2": -4.64, "asymmetry": 0.93, "isotope": "95Mo", "quadrupole_coupling_size_MHz": 2.47, "highest_NQR_line_MHz": 0.66}, "O1": {"Vzz_1e21_V_per_m2": 5.97, "asymmetry": 0.93, "isotope": "17O", "quadrupole_coupling_size_MHz": 3.7, "highest_NQR_line_MHz": 0.988}, "O2": {"Vzz_1e21_V_per_m2": 4.5, "asymmetry": 0.92, "isotope": "17O", "quadrupole_coupling_size_MHz": 2.79, "highest_NQR_line_MHz": 0.747}, "O3": {"Vzz_1e21_V_per_m2": 1.94, "asymmetry": 0.61, "isotope": "17O", "quadrupole_coupling_size_MHz": 1.2, "highest_NQR_line_MHz": 0.339}, "O4": {"Vzz_1e21_V_per_m2": 3.13, "asymmetry": 0.84, "isotope": "17O", "quadrupole_coupling_size_MHz": 1.94, "highest_NQR_line_MHz": 0.527}, "O5": {"Vzz_1e21_V_per_m2": -2.56, "asymmetry": 0.85, "isotope": "17O", "quadrupole_coupling_size_MHz": 1.58, "highest_NQR_line_MHz": 0.429}, "O6": {"Vzz_1e21_V_per_m2": -2.94, "asymmetry": 0.95, "isotope": "17O", "quadrupole_coupling_size_MHz": 1.82, "highest_NQR_line_MHz": 0.484}}}, "structure": {"cell": {"a": 17.039, "b": 11.564, "c": 5.514, "beta": 106.67}, "sites": [["Y", "4e", 0, 0.1066, 0.25], ["Bi", "4e", 0, 0.6549, 0.25], ["Bi", "8f", 0.1589, 0.115, 0.934], ["Mo", "8f", 0.1654, 0.3701, 0.4148], ["O", "8f", 0.0569, 0.2126, 0.0098], ["O", "8f", 0.0883, 0.0193, 0.5908], ["O", "8f", 0.0937, 0.4583, 0.205], ["O", "8f", 0.1083, 0.2798, 0.5783], ["O", "8f", 0.2183, 0.2891, 0.241], ["O", "8f", 0.2419, 0.4528, 0.6323]], "relaxed_in": "r²SCAN", "starting_structure": "a guess, made by putting other elements into another crystal's structure, and relaxing or resizing it with learned potentials"}, "ground_state": {"method": "r²SCAN", "program": "dft", "energy_above_hull_meV_per_atom": 0, "magnetic_order": "none"}, "notes_on_the_results": {"notes": ["By Löwdin's projections, Bi1's p orbital along the axis of Vzz holds 0.45 electrons, and the two across it 0.55 each on average; Bi2's p orbital along the axis of Vzz holds 0.47 electrons, and the two across it 0.53 each on average. These counts move charge from anions to cations, so they compare only between sites with like neighbours, and to about 0.03 electron. In our tests an imbalance of under 0.2 electron followed the gradient poorly.", "Where the asymmetry is near 1, Vzz's sign and axis say little.", "The remaining notes are on the crystal's structure and ground state.", "The ground state's band edges weren't searched for again with spin–orbit coupling, so its gap with that may be too wide.", "Without spin–orbit coupling, a wide gap in r²SCAN of an oxide of Bi is typically within about 10% of the measured edge of absorption."]}, "run_times": {"this_property": ["r²SCAN single point with electric field gradients (36 atoms, 75 k-points, 800 eV cutoff): 53 s on 16 vCPUs (AMD EPYC).", "r²SCAN single point (36 atoms, 75 k-points): 19 s on 16 vCPUs (AMD EPYC).", "Together these used 19 vCPU-minutes."]}}